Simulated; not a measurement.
{"what": "the O 1s and Ga 2p XPS lines at a defect", "defect": "interstitial H", "place": "1.1 Å into the amorphous Al₂O₃ from interface 2, β-Ga₂O₃(-201) over amorphous Al₂O₃", "stack": "amorphous Al₂O₃ on β-Ga₂O₃(-201)", "series": ["XPS lines: interstitial H in a stack of amorphous Al₂O₃ on β-Ga₂O₃(-201), by its depth at interface 2, β-Ga₂O₃(-201) over amorphous Al₂O₃"], "model": "The clean cell has 270 atoms and is 10.6 × 10.6 Å in the plane. It repeats 14 Å of β-Ga₂O₃ and 11 Å of amorphous Al₂O₃, with no vacuum. The periodic stack has 14 Å of β-Ga₂O₃(-201), at its own lattice, and 11 Å of amorphous Al₂O₃, with two abrupt interfaces and no hydrogen. The glass was melted and quenched between the crystal's faces, with springs to keep the crystal whole, on the learned potential NEP89, and then annealed on the learned potential PET-MAD, while a restraint kept the layers from polarising along the normal. This one was chosen from 8 that r²SCAN relaxed, by their energies, gaps, built-in fields and odd coordinations. r²SCAN aged it by keeping whichever of 350 local disturbances lowered it, and relaxed its atoms and its period. It keeps a mean in-plane tension of 4 GPa, the interfaces' own included. It is one model of many possible local structures. The Al₂O₃ has partly ordered, following the crystal, with its O in five planes, so it is no true glass, though its band edges are taken as the glass's.", "method": "XPS binding energies by ΔSCF in VASP 6.6.1, with plane waves to 420 eV and PAW potentials, in the screened hybrid HSE06, the meta-GGA r²SCAN and the GGA PBEsol, each self-consistent. A binding energy is the total energy with one core electron taken from one atom, less the ground state's, with the atoms held. The valence electrons relax about the hole. The hole is spherical and has no spin, and the other core electrons are frozen, so there are no multiplets, spin–orbit splittings, satellites or widths. The structures were relaxed beforehand in our DFT code's HSE06. The runs have the one k-point (¼, ¼, ¼). The electron leaves the cell, and the hole's periodic images are removed by this study's own solution of Komsa and Pasquarello's model, with the layers' calculated optical permittivities. That leaves a lone hole at its nearest interface, with the thick layer on each side going on for ever, and with any layer of under 8.5 Å between them as it is. No layer has free carriers. The defect has the lowest form that a search found near its site, from starts that were built by rule or proposed by learned potentials. It's named as it was built, and its bonds show what it became. Only a few of the added and near atoms have a hole. Most near ones were picked for a bond to an added atom or for the largest change of their potential in our DFT code, so they aren't typical. Each charge has the spin that a search for lower electronic states found in our DFT code, and keeps it with the hole. Of the charges that stayed at the defect, those given are up to three that HSE06 has lowest as the Fermi level crosses the upper half of the gap of β-Ga₂O₃, with the one at its top, and the neutral one of a bare O vacancy. None under −4 was tried, and those over +4 only for some impurities and added protons. The defect's own images are removed by that model too, with static permittivities, and its cell is lined up with the clean stack at the far atoms. The PAW files are Al_GW, Ga_d, H and O. VASP's warning from BRMIX comes once, as a charged cell's run starts from neutral atoms' densities, and is harmless there. Where mixing didn't settle, a run went on by direct minimisation, and any error from FEXCP is that first try's.", "known_errors": "Against measurements, this study's HSE06 values (r²SCAN's at metals) were off on average by 0.32 eV (28.4%) in 55 shifts of atoms at interfaces or defects (with the right sign in 50 of the 51 of 0.3 eV or more), 0.33 eV (12.1%) in 16 shifts between layers (with the right sign in 16 of the 16 of 0.3 eV or more) and 0.42 eV (42% of a typical shift of 1 eV) in 38 lines counted from another element's or from a metal's Fermi level. Our marks are 25% with nine right signs in ten for each of the first two groups, and 0.5 eV for the third. By those, the first misses. Without GeO₂'s values, whose miss led us to change Ge's PAW file, the first group was 0.29 eV (26.6%) off, and the first misses. 49 more measured values have no calculated one. A measured peak's assignment to a bonding is itself often inferred, and some were measured on another shell, as Ga's and Ge's 3d. Of the shifts in the first two groups, O's 12 were 0.50 eV (32.1%) off; Ga's 6 were 0.39 eV (55%) off, too small. As a test of the frozen core, HSE06's shifts between gas molecules were set against all-electron ΔSCF in PySCF: O 1s was, on average over 15 shifts, 0.02 eV (1%) off; Ga 2p was, on average over 2 shifts, 0.08 eV (5%) too large. In r²SCAN, a cell of twice the area moved six shifts in three clean stacks by up to 0.04 eV (4% of a shift of 1 eV), and a 4 × 4 mesh of k-points by up to 0.01. A shift between two layers includes this model's interface dipole. Its error can only be judged from the band offsets, which have the functional's own error too. In our DFT code's HSE06 its barrier for holes from β-Ga₂O₃ into amorphous Al₂O₃, as a mean over its interfaces, is 0.77 eV (14% of the latter layer's calculated gap) under the median of 3 laboratories' measurements, which span 0.8 eV. Over this study's defects the size checks average 0.02, 0.03 and 0.07 eV at charges 0, ±1 and ±2 (about 9, 3 and 6% of the initial-state changes), though far-reaching forms have none. At ±3 and ±4, where few have one, the correction for the defect's images averages 0.4 eV (25%). No higher charge has one, so those are the least sure. ", "conventions": "A shift is positive where the binding energy is higher, and counts from a layer's mean line in the clean stack: O 1s and Ga 2p from that of the β-Ga₂O₃. A mean line is that of the layer's regular inner atoms, with their mean initial state and the mean screening of up to three of them. A shift's initial-state part is that of the core's Kohn–Sham level in the ground state, and its final-state part is the rest, which comes from how the hole is screened. Each binding energy is calculated as a difference from the same line in a gas, and put on an absolute scale by the measured O 1s at 539.9 eV in H₂O (as given in Huang, J. Chem. Theory Comput., 20, 7990, 2024). A shift uses no measured value. The valence edge of β-Ga₂O₃ is its bulk's, at the layer's middle in the clean stack, in each functional's own bands, and a crystal's includes spin–orbit coupling. Its distance from this cell's last filled level is our DFT code's, with r²SCAN's for PBEsol. A measurement from the Fermi level is higher by that level's height over the edge. An IAO charge is an atom's charge in our DFT code's intrinsic atomic orbitals, in HSE06, without the hole. Atoms keep their numbers in the clean stack. A depth counts from the plane that divides two layers, which an interface's own atoms can lie on either side of. Interface 1 is β-Ga₂O₃(-201) under amorphous Al₂O₃. Interface 2 is β-Ga₂O₃(-201) over amorphous Al₂O₃. Added atoms follow the last. A change is an atom's binding energy with the defect, less its own in the clean stack. Places in Å count from the defect's centre, with z across the layers. A size check is what a cell of twice the area, relaxed again, would add to a line's initial-state part, going by the potential at that atom in our DFT code's HSE06. The values don't include it.", "mean_lines_of_the_clean_stack": [{"line": "Ga 2p", "layer": "β-Ga₂O₃", "inner_atoms": 30, "of_which_a_hole_counts_in_the_mean": 1, "shift_eV": "the zero", "Ga 2p binding energy from the valence edge of β-Ga₂O₃, less that of gaseous GaCl₃ from the vacuum, eV": {"HSE06": -11.45, "r²SCAN": -10.65, "PBEsol": -10.38}, "standard_deviation_of_their_initial_state_shifts_in_PBEsol_eV": 0.08, "slope_of_the_layer's_initial_state_shifts_along_z_in_PBEsol_eV_per_nm": -0.03, "part of the line that is screening by the other layers, in the continuum model, eV": 0.02}, {"line": "O 1s", "layer": "β-Ga₂O₃", "inner_atoms": 60, "of_which_a_hole_counts_in_the_mean": 3, "shift_eV": "the zero", "O 1s binding energy from the valence edge of β-Ga₂O₃, eV": {"HSE06": 527.69, "r²SCAN": 528.56, "PBEsol": 528.88}, "standard_deviation_of_their_initial_state_shifts_in_PBEsol_eV": 0.21, "slope_of_the_layer's_initial_state_shifts_along_z_in_PBEsol_eV_per_nm": -0.03, "part of the line that is screening by the other layers, in the continuum model, eV": 0.02}, {"line": "O 1s", "layer": "amorphous Al₂O₃", "inner_atoms": 42, "of_which_a_hole_counts_in_the_mean": 3, "shift_eV": {"HSE06": 0.06, "r²SCAN": 0.11, "PBEsol": 0.1}, "O 1s binding energy from the valence edge of β-Ga₂O₃, eV": {"HSE06": 527.76, "r²SCAN": 528.67, "PBEsol": 528.99}, "standard_deviation_of_their_initial_state_shifts_in_PBEsol_eV": 0.45, "slope_of_the_layer's_initial_state_shifts_along_z_in_PBEsol_eV_per_nm": -0.06, "part of the line that is screening by the other layers, in the continuum model, eV": -0.04}], "the_same_atoms_in_the_clean_stack": [{"atom": "O141", "place": "0.8 Å into the β-Ga₂O₃ from interface 2", "bonds_angstrom": {"Ga4": 1.879, "Ga12": 1.914, "Ga2": 1.934}, "bond_angles_degrees": [107, 125, 127], "iao_charge": -0.75, "O 1s shift, eV": {"HSE06": -0.25, "r²SCAN": -0.25, "PBEsol": -0.22}, "parts_of_PBEsol's_shift_eV": {"initial_state": -0.36, "final_state": 0.14}}, {"atom": "Ga4", "place": "0.2 Å into the β-Ga₂O₃ from interface 2", "bonds_angstrom": {"O134": 1.829, "O141": 1.879, "O142": 1.924, "O235": 2.099, "O199": 2.149}, "iao_charge": 1.16, "Ga 2p shift, eV": {"HSE06": 0.23, "r²SCAN": 0.21, "PBEsol": 0.19}, "parts_of_PBEsol's_shift_eV": {"initial_state": 0.19, "final_state": 0.0}}, {"atom": "O199", "place": "1.2 Å into the amorphous Al₂O₃ from interface 2", "bonds_angstrom": {"Al156": 1.82, "Al158": 1.897, "Ga4": 2.149, "Ga2": 2.218}, "iao_charge": -0.82, "O 1s shift, eV": {"HSE06": 0.3, "r²SCAN": 0.31, "PBEsol": 0.3}, "parts_of_PBEsol's_shift_eV": {"initial_state": -0.07, "final_state": 0.37}}], "with_the_defect": [{"charge": "+1", "net_spin_moment_mu_B": 0, "Fermi levels at which our DFT code's HSE06 has it lowest of the charges that stayed at the defect, in eV over the valence edge of β-Ga₂O₃ where that layer comes nearest, in a gap of 4.19 eV": [0.0, 3.95], "place": "0.1 Å into the amorphous Al₂O₃ from interface 2", "new_bonds_angstrom": {"O141–H271": 0.97}, "atoms_with_a_hole": [{"atom": "O141", "which": "bonded to the added H", "place": "0.7 Å into the β-Ga₂O₃ from interface 2", "bonds_angstrom": {"H271": 0.971, "Ga4": 2.042, "Ga12": 2.091, "Ga2": 2.17}, "iao_charge": -0.66, "O 1s shift, eV": {"HSE06": 2.39, "r²SCAN": 2.37, "PBEsol": 2.18}, "parts_of_PBEsol's_shift_eV": {"initial_state": 1.64, "final_state": 0.54}, "change_eV": {"HSE06": 2.65, "r²SCAN": 2.62, "PBEsol": 2.4}, "parts_of_PBEsol's_change_eV": {"initial_state": 2.0, "final_state": 0.4}, "size_check_eV": 0.0}, {"atom": "Ga4", "which": "2.5 Å from the defect's centre", "place": "0.1 Å into the β-Ga₂O₃ from interface 2", "bonds_angstrom": {"O134": 1.809, "O142": 1.919, "O235": 2.001, "O141": 2.042, "O199": 2.089}, "iao_charge": 1.16, "Ga 2p shift, eV": {"HSE06": 1.04, "r²SCAN": 0.98, "PBEsol": 0.9}, "parts_of_PBEsol's_shift_eV": {"initial_state": 0.91, "final_state": -0.01}, "change_eV": {"HSE06": 0.8, "r²SCAN": 0.78, "PBEsol": 0.72}, "parts_of_PBEsol's_change_eV": {"initial_state": 0.72, "final_state": 0.0}, "size_check_eV": 0.0}, {"atom": "O199", "which": "2.7 Å from the defect's centre", "place": "1.2 Å into the amorphous Al₂O₃ from interface 2", "bonds_angstrom": {"Al156": 1.851, "Al158": 1.927, "Ga4": 2.089, "Ga2": 2.23}, "iao_charge": -0.81, "O 1s shift, eV": {"HSE06": 0.99, "r²SCAN": 0.98, "PBEsol": 0.93}, "parts_of_PBEsol's_shift_eV": {"initial_state": 0.62, "final_state": 0.31}, "change_eV": {"HSE06": 0.69, "r²SCAN": 0.67, "PBEsol": 0.62}, "parts_of_PBEsol's_change_eV": {"initial_state": 0.69, "final_state": -0.07}, "size_check_eV": -0.01}], "near_atoms_angstrom": {"H271": [0.0, 0.0, 0.0], "O141": [-0.54, 0.3, 0.75], "O214": [0.8, 1.43, -1.28], "Ga2": [-0.11, 2.34, 0.16], "Ga12": [0.47, -0.72, 2.27], "Ga4": [-2.51, 0.15, 0.22], "O128": [2.31, -0.39, 1.26], "O199": [-1.82, 1.63, -1.09], "O127": [0.15, -2.5, 1.27], "Al158": [-0.62, 1.15, -2.51], "O149": [1.53, 2.58, 1.1], "O245": [0.32, -0.26, -3.21], "O142": [-2.69, -1.64, 0.87], "O107": [1.04, 0.86, 3.22], "Al157": [2.53, 1.79, -1.62], "O208": [1.11, -2.8, -1.79], "O102": [-1.14, -1.19, 3.2]}, "PBEsol's initial-state changes of the near atoms' lines, with no hole, eV": {"O141 1s": 2.0, "O214 1s": 0.77, "Ga2 2p": 0.72, "Ga12 2p": 0.54, "Ga4 2p": 0.72, "O128 1s": 0.36, "O199 1s": 0.69, "O127 1s": 0.36, "Al158 2p": 0.45, "O149 1s": 0.44, "O245 1s": 0.38, "O142 1s": 0.4, "O107 1s": 0.43, "Al157 2p": 0.46, "O208 1s": 0.33, "O102 1s": 0.43}}, {"charge": "−1", "net_spin_moment_mu_B": 0, "Fermi levels at which our DFT code's HSE06 has it lowest of the charges that stayed at the defect, in eV over the valence edge of β-Ga₂O₃ where that layer comes nearest, in a gap of 4.19 eV": [3.96, 4.19], "place": "1.1 Å into the amorphous Al₂O₃ from interface 2", "new_bonds_angstrom": {"Ga4–H271": 1.58}, "broken_bonds_angstrom": {"Ga4–O235": 2.57}, "atoms_with_a_hole": [{"atom": "O141", "which": "2.7 Å from the defect's centre", "place": "1.0 Å into the β-Ga₂O₃ from interface 2", "bonds_angstrom": {"Ga4": 1.879, "Ga12": 1.881, "Ga2": 1.913}, "bond_angles_degrees": [107, 120, 132], "iao_charge": -0.77, "O 1s shift, eV": {"HSE06": -0.91, "r²SCAN": -0.89, "PBEsol": -0.84}, "parts_of_PBEsol's_shift_eV": {"initial_state": -1.04, "final_state": 0.2}, "change_eV": {"HSE06": -0.66, "r²SCAN": -0.64, "PBEsol": -0.61}, "parts_of_PBEsol's_change_eV": {"initial_state": -0.68, "final_state": 0.07}, "size_check_eV": 0.03}, {"atom": "Ga4", "which": "bonded to the added H", "place": "0.2 Å into the β-Ga₂O₃ from interface 2", "bonds_angstrom": {"H271": 1.576, "O141": 1.879, "O134": 1.906, "O142": 1.931}, "iao_charge": 0.95, "Ga 2p shift, eV": {"HSE06": -1.05, "r²SCAN": -0.99, "PBEsol": -0.95}, "parts_of_PBEsol's_shift_eV": {"initial_state": -0.71, "final_state": -0.24}, "change_eV": {"HSE06": -1.29, "r²SCAN": -1.19, "PBEsol": -1.14}, "parts_of_PBEsol's_change_eV": {"initial_state": -0.9, "final_state": -0.24}, "size_check_eV": -0.01}, {"atom": "O199", "which": "2.5 Å from the defect's centre", "place": "1.2 Å into the amorphous Al₂O₃ from interface 2", "bonds_angstrom": {"Al156": 1.761, "Al158": 1.858, "Ga2": 2.119}, "bond_angles_degrees": [93, 114, 132], "iao_charge": -0.86, "O 1s shift, eV": {"HSE06": -0.66, "r²SCAN": -0.62, "PBEsol": -0.58}, "parts_of_PBEsol's_shift_eV": {"initial_state": -1.11, "final_state": 0.53}, "change_eV": {"HSE06": -0.95, "r²SCAN": -0.93, "PBEsol": -0.89}, "parts_of_PBEsol's_change_eV": {"initial_state": -1.04, "final_state": 0.15}, "size_check_eV": -0.03}], "near_atoms_angstrom": {"H271": [0.0, 0.0, 0.0], "Ga4": [-0.48, 0.6, 1.37], "Al198": [-1.71, -1.1, -1.1], "O218": [-0.16, -1.63, -1.67], "Al158": [1.07, 1.74, -1.39], "O199": [-0.02, 2.48, -0.08], "O235": [-2.55, 0.05, -0.05], "O142": [-1.08, -1.07, 2.13], "O247": [-0.32, 0.93, -2.44], "O141": [1.16, 1.17, 2.1], "O245": [2.01, 0.34, -2.19], "Al168": [0.66, -0.62, -2.94], "O214": [2.54, 2.06, -0.26], "O134": [-1.66, 1.73, 2.36], "O238": [-2.25, -2.51, -0.13], "Al151": [1.23, -2.79, -1.53], "Ga5": [-2.71, -1.59, 1.47]}, "PBEsol's initial-state changes of the near atoms' lines, with no hole, eV": {"Ga4 2p": -0.9, "Al198 2p": -0.36, "O218 1s": -0.44, "Al158 2p": -0.34, "O199 1s": -1.04, "O235 1s": -0.98, "O142 1s": -0.7, "O247 1s": -0.17, "O141 1s": -0.68, "O245 1s": -0.26, "Al168 2p": -0.26, "O214 1s": -0.33, "O134 1s": -0.34, "O238 1s": -0.54, "Al151 2p": -0.22, "Ga5 2p": -0.54}}], "agreement_of_the_functionals_on_the_changes": {"margin": 0.1, "all methods": {"on_each_atom's_sign": {"agree": 6, "disagree": 0}, "on_each_pair's_order": {"agree": 14, "disagree": 0, "too_close_to_tell": 1}}, "r²SCAN against HSE06": {"on_each_atom's_sign": {"agree": 6, "disagree": 0}, "on_each_pair's_order": {"agree": 15, "disagree": 0}, "mean_difference": 0.0117, "mean_absolute_difference_as_percent_of_the_mean_size": 3.0, "mean_absolute_difference_in_changes_between_atoms_as_percent_of_their_mean_size": 3.1}, "PBEsol against HSE06": {"on_each_atom's_sign": {"agree": 6, "disagree": 0}, "on_each_pair's_order": {"agree": 14, "disagree": 0, "too_close_to_tell": 1}, "mean_difference": -0.0233, "mean_absolute_difference_as_percent_of_the_mean_size": 9.4, "mean_absolute_difference_in_changes_between_atoms_as_percent_of_their_mean_size": 9.7}}, "median minutes for one hole on 32 CPUs, with each functional starting from the last one's orbitals": {"PBEsol": 4.6, "r²SCAN": 5.7, "HSE06": 34.5}, "run_times": ["single points of the ground state in VASP, in PBEsol, then r²SCAN, then HSE06, 3 runs (270 to 271 atoms): 3,104 to 5,207 s each on 32 vCPUs (AMD EPYC, Intel Xeon).", "single points with a core hole in VASP, in PBEsol, then r²SCAN, then HSE06, 16 runs (270 to 271 atoms): 2,087 to 3,931 s each on 32 vCPUs (AMD EPYC, Intel Xeon)."]}